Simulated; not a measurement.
{"formula": "Ti2IrPd", "space_group": "P4/mmm", "property": "electric field gradients and quadrupole couplings", "method": {"name": "r²SCAN", "program": "our DFT code", "known_error": "In our tests on 74 crystals, none a known magnet or with a U, 83 quadrupole couplings lay typically 10% from the measured ones, but small ones can be far off, and in four salts with nearly degenerate d orbitals Fe's Mössbauer splittings were mostly 1.6 to 3 times too large."}, "notes": ["The gradients are for atoms at rest. Vzz is the tensor's principal value of largest size. A coupling is the size of eQVzz/h, for the isotope's tabulated quadrupole moment Q (Stone, IAEA, INDC(NDS)-0833, 2021). The gradients are calculated with harder PAW data than usual, which can change the gradients at elements other than Ir by about a tenth.", "Spin–orbit coupling is left out, which can move the gradients at and beside Ir. In our tests it moved some heavy elements' by next to nothing, and Bi's in Bi₂Se₃ by over half.", "The gradient at Pd is what is left of large parts that cancel. In our repeats of gradients over 0.3 × 10²¹ V/m² that passed our other checks, our DFT code's and VASP's sizes differed by over a quarter at 3 of 36 sites of Pd and 12 of 55 of Pt.", "The gradient at Ir is less sure than the known error says. In our repeats of gradients over 0.3 × 10²¹ V/m² that passed our other checks, our DFT code's and VASP's sizes differed by over a quarter at 17 of 48 sites of Ni and 12 of 44 of Ir, against 4% of all others.", "The gradients are those of the magnetic state, whose order, uneven filling of the orbitals or slight distortion can give a site a gradient or an asymmetry that the structure's symmetry forbids. Where it makes a site's atoms differ, the largest is given. An NQR line leaves out the hyperfine field of that order, which would split it."], "caution": "Some of these results are doubtful; see the notes after them.", "structure": {"cell": {"a": 2.874, "c": 7.363}, "sites": [["Ti", "2g", 0, 0, 0.2379], ["Ir", "1c", 0.5, 0.5, 0], ["Pd", "1d", 0.5, 0.5, 0.5]], "relaxed_in": "r²SCAN", "starting_structure": "a calculated one from the Alexandria database"}, "values": {"sites": {"Ti": {"Vzz_1e21_V_per_m2": 0.16, "asymmetry": 0.0, "isotope": "49Ti", "quadrupole_coupling_size_MHz": 0.939, "highest_NQR_line_MHz": 0.201}, "Pd": {"Vzz_1e21_V_per_m2": 1.67, "asymmetry": 0.0, "isotope": "105Pd", "quadrupole_coupling_size_MHz": 26.6, "highest_NQR_line_MHz": 7.97}}}, "ground_state": {"method": "r²SCAN", "program": "our DFT code", "energy_above_hull_meV_per_atom": 17, "magnetic_order": "antiferromagnetic"}, "notes_on_the_results": {"notes": ["By Löwdin's projections, Ir's d orbitals hold 7.96 electrons, and dxy + dx²−y² − (dxz + dyz)/2 − dz² is −0.03, with z along the axis of Vzz. These counts move charge from anions to cations, so they compare only between sites with like neighbours, and to about 0.03 electron. A positive imbalance makes Vzz more positive, but uneven p orbitals, which aren't counted, often outweigh it.", "At Ti and Pd, a coarser mesh of k-points may change the gradient by up to a quarter, or by 0.04 × 10²¹ V/m² where it is small.", "The remaining notes are on the crystal's structure and ground state.", "DFT often gives a metal weak moments that the real one lacks, so this one's may not be real."]}, "run_times": {"this_property": ["Our DFT code, r²SCAN single point with electric field gradients, 2 runs (4 atoms, spin-polarised, 800 eV cutoff): 2.2 min (6,272 k-points) and 4.4 min (16,820 k-points) on 16 vCPUs (AMD EPYC).", "Our DFT code, r²SCAN single point (4 atoms, 3,468 k-points, spin-polarised): 2.6 min on 4 vCPUs (AMD EPYC).", "Together these used 1.9 vCPU-hours."]}}